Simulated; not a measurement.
{"formula": "SrSiAs2", "space_group": "I-42d", "property": "relaxed structure and formation energy", "method": {"name": "r²SCAN+rVV10", "program": "dft", "known_error": "On compounds with a large volume per atom in our tests, it missed measured formation enthalpies by 0.06 eV per atom and volumes by 1.7% on average. Its competing phases and elements may have used any of our builds. Put on one zero, their energies agreed within 0.13 meV per atom in nine of ten, but about one magnetic run in fifty ended in another state."}, "notes": ["A learned potential took the relaxation's first steps, and DFT finished it. No distortion of lower symmetry was looked for, except any that an order of spins or orbitals brings, so the crystal may be unstable against one.", "The hull is built from a list of measured and predicted phases of these elements, in the same method. Most of those were relaxed by a learned potential and then loosely by DFT, which in a few left the potential's cell as it was.", "Our list of phases has no other structure of this formula, so none was compared."], "caution": "Some of these results are doubtful; see the notes after them.", "values": {"formation_energy_eV_per_atom": -0.757, "energy_above_hull_meV_per_atom": 26, "cohesive_energy_eV_per_atom": 3.98, "band_gap_eV": 1.09, "gap_is_direct": false, "least_direct_gap_eV": 1.25, "density_g_per_cm3": 4.4, "volume_Å3_per_atom": 25.05, "magnetic_order": "none", "dimensions_of_bonding": 3, "is_polar": false, "nearest_neighbours_Å": {"Si–As": 2.34, "Sr–As": 3.13}, "neighbours": {"Sr": "8 As (4 at 3.13 and 4 at 3.66 Å)", "Si": "4 As at 2.34 Å [SiAs₄, with angles of 100 and 130°]", "As": "2 Si at 2.34 Å (120° apart) and 4 Sr (2 at 3.13 and 2 at 3.66 Å)"}, "shortest_distances_of_other_pairs_Å": {"Sr–Si": 3.98}, "lowest_mixture_of_other_formulas": [{"formula": "Sr3Si2As4", "space_group": "C2/c", "share_of_atoms": 0.75, "formation_energy_eV_per_atom": -1.009, "structure_is_from": "the Materials Project"}, {"formula": "SiAs2", "space_group": "Pbam", "share_of_atoms": 0.25, "formation_energy_eV_per_atom": -0.104, "structure_is_from": "the Materials Project"}], "energy_above_that_mixture_meV_per_atom": 26}, "structure": {"cell": {"a": 7.091, "c": 7.968}, "sites": [["Sr", "4a", 0, 0, 0], ["Si", "4b", 0, 0, 0.5], ["As", "8d", 0.3356, 0.25, 0.125]], "relaxed_in": "r²SCAN+rVV10", "before_relaxation": {"source": "a calculated one from the Alexandria database", "space_group": "I-42d", "cell": {"a": 7.163, "c": 8.096}, "sites": [["Sr", "4a", 0, 0, 0], ["Si", "4b", 0, 0, 0.5], ["As", "8d", 0.3352, 0.25, 0.125]]}}, "notes_on_the_results": {"notes": ["Through its 8 As, Sr shares faces with 4 Sr, edges with 6 Si, and corners with 12 Sr and 4 Si. Through its 4 As, Si shares edges with 6 Sr, and corners with 4 Sr and 4 Si (Si–As–Si 120°).", "The formation energy is relative to fcc Sr (ferromagnetic in r²SCAN+rVV10, unlike the real metal; the moments lower that metal by about 8 meV per Sr atom), diamond Si and grey As.", "The relaxed crystal is itself among the listed phases, one built by analogy with a form of MgSiAs₂.", "No moments survive from a start with parallel spins.", "The band gap is indirect, from Γ to a point near k = (0.65, 0, 0). The least direct gap lies at Γ. Here k is in the reciprocal axes of the conventional cell.", "At its size, the gap in r²SCAN+rVV10 is typically 20 to 40% too narrow, by our tests, and can be under half the real one."]}, "run_times": {"relaxation_and_ground_state": ["The learned potential PET-MAD, first guess at the structure, which DFT may not use (8 atoms): 10 s on 4 vCPUs (AMD EPYC).", "r²SCAN+rVV10 single point, 2 runs (8 atoms): 13 s (192 k-points) and 14 s (75 k-points, spin-polarised) on 4 vCPUs (AMD EPYC).", "r²SCAN+rVV10 relaxation (8 atoms, 75 k-points, 5 steps): 20 s on 4 vCPUs (AMD EPYC).", "r²SCAN+rVV10 single point with band energies, 3 runs (8 atoms, 75 k-points): from 12 s (bands at 10 k-points) to 16 s (bands at 36 k-points) on 4 vCPUs (AMD EPYC), summing to 43 s.", "Together these used 6.7 vCPU-minutes."]}}